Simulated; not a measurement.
{"formula": "CsKSn2O3", "space_group": "R-3m", "property": "Bader charges", "method": {"name": "r²SCAN+rVV10, with Bader's analysis of the density", "program": "our DFT code", "known_error": "In our tests on over 100 crystals, our DFT code's and VASP's mean charges of an element differed by 0.01 e in the median, and by about 0.3 e at most, in perchlorates, where our DFT code's match a calculation with all the electrons."}, "notes": ["A Bader charge is not an oxidation state: in a salt it's usually smaller, and in an alloy it also counts how the atoms share the space.", "Our own script averages the atoms' charges, and gives any maximum of the density on a bond between two like atoms of a non-metal or metalloid to those atoms.", "The values leave out spin–orbit coupling.", "The remaining notes are on the crystal's structure and ground state.", "The gap in r²SCAN+rVV10 is typically 20 to 30% too narrow, by our tests."], "structure": {"cell": {"a": 6.036, "c": 15.685}, "sites": [["Cs", "3a", 0, 0, 0], ["K", "3b", 0, 0, 0.5], ["Sn", "6c", 0, 0, 0.2342], ["O", "9d", 0.5, 0, 0.5]], "relaxed_in": "r²SCAN+rVV10", "starting_structure": "a calculated one, made by putting other elements into a structure from the Materials Project or the Crystallography Open Database and relaxing it with the learned potential PET-OMat"}, "values": {"mean_charges_e": {"Cs": 0.77, "K": 0.84, "Sn": 1.26, "O": -1.38}, "mean_basin_volumes_Å3": {"Cs": 34.3, "K": 21.9, "Sn": 29.5, "O": 16.6}}, "ground_state": {"method": "r²SCAN+rVV10", "program": "our DFT code", "energy_above_hull_meV_per_atom": 21, "magnetic_order": "none"}, "run_times": {"this_property": ["Our DFT code, r²SCAN+rVV10 single point with Bader charges (7 atoms, 6×6×6 k-mesh): 8 s on 4 vCPUs (AMD EPYC)."]}}